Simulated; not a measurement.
{"formula": "LiPrHf2N4", "space_group": "Cmcm", "property": "refractive index and optical absorption", "method": {"name": "r²SCAN by independent particles, moved to HSE06's gap, without excitons, local fields, phonons or spin–orbit coupling", "program": "our DFT code", "known_error": "We have no test with 4f electrons held in the core, and in our tests on 54 other crystals with direct gaps over 1.2 eV, it missed the refractive index measured below the gap by 3% on average."}, "notes": ["The 4f electrons of Pr are held in the core, so every transition from or to them is missing, and the real crystal can absorb light below these onsets.", "The onsets share the error of HSE06's gap. In our tests on six semiconductors with 4f electrons in the core, HSE06's gap was narrower than the measured one, mostly an edge of absorption, by 0.35 eV on average and by up to 0.6.", "Coordinates of k are in the reciprocal axes of the conventional cell.", "The remaining notes are on the crystal's structure and ground state.", "Pr is calculated as trivalent, with its 4f electrons held in the core, so their moment and levels are left out. Its PAW file is pslibrary's, regenerated with an added f projector that was set by agreement with VASP.", "The ground state's values with spin–orbit coupling are our DFT code's without it, plus the changes that VASP finds in r²SCAN, since our DFT code can't add it with our PAW files that hold 4f electrons in the core."], "caution": "The crystal's structure or ground state is in some doubt; see the notes after the results.", "values": {"refractive_index_at_long_wavelengths": 2.88, "electronic_permittivity": 8.28, "refractive_index_at_589_nm": 3.18, "refractive_index_at_589_nm_by_polarisation": {"along a": 3.6, "along b": 3.04, "along c": 2.85}, "birefringence_at_long_wavelengths": 0.252, "birefringence_at_589_nm": 0.751, "abbe_number": null, "onset_of_direct_absorption_at_1_per_μm_eV": 1.56, "onset_above_band_gap_eV": 0.74, "onset_of_direct_absorption_at_10_per_μm_eV": 2.34, "direct_absorption_at_589_nm_per_μm": 7.3, "efficiency_of_an_ideal_solar_cell_0.5_μm_thick_by_direct_absorption_percent": 14.3}, "structure": {"cell": {"a": 3.286, "b": 10.758, "c": 11.019}, "sites": [["Li", "4c", 0, 0.1618, 0.25], ["Pr", "4c", 0, 0.8943, 0.25], ["Hf", "8f", 0, 0.3658, 0.5578], ["N", "4a", 0, 0, 0], ["N", "4c", 0, 0.565, 0.25], ["N", "8f", 0, 0.2614, 0.1088]], "relaxed_in": "r²SCAN", "starting_structure": "a calculated one from the Alexandria database"}, "ground_state": {"method": "r²SCAN", "program": "our DFT code", "energy_above_hull_meV_per_atom": 0, "magnetic_order_without_4f_moments": "none"}, "notes_on_the_results": {"notes": ["Every transition is moved up by 0.55 eV, which makes the least direct gap 1.12 eV, as in HSE06. The band gap in HSE06 is 0.81 eV, and without phonons nothing is absorbed between the two.", "The transition across r²SCAN's least direct gap, at a point near k = (0, 0.89, 0), is forbidden or nearly so: its Kane energy 2|p|²/m is under 0.01 eV. The first transition at that point whose mean Kane energy is 1 eV or more lies 0.96 eV higher.", "Direct absorption that is under 1 per μm, but can still matter in a thick piece, begins at the least direct gap of 1.12 eV.", "Some polarisation reaches 1 per μm at 1.52 eV, and at 1.62 eV all of them do, a spread of 0.10 eV. By axis, it is first reached at 1.62 eV along a, 1.52 eV along b and 1.58 eV along c.", "Up to 8 eV, the mean ε₂, smoothed by 0.1 eV, has peaks of 3.0 at 2.6 eV, 11 at 5.2 eV and 8.6 at 7.3 eV.", "Light of 589 nm lies above the direct gap, so the index there is the real part of a complex one, which we haven't tested and which can change fast with the wavelength. The mean index doesn't rise from 656 nm to 486, where it is 3.11 and 3.07, so it has no Abbe number.", "Sunlight (AM1.5G) offers 53.6 mA/cm² above the band gap of 0.81 eV, of which a film 500 nm thick on a mirror, with no reflection at its front, absorbs 30.1 by direct transitions. With only the radiative loss of a perfect absorber with that gap, a film's efficiency would be 14.3%. With so indirect a gap a real film also absorbs with a phonon's help, as silicon does, and could be far more efficient.", "The remaining notes are on the crystal's structure and ground state.", "In r²SCAN, a gap as narrow as this crystal's is often half the real one, or less."]}, "run_times": {"this_property": ["Our DFT code, HSE06 single point with band energies (16 atoms, 96 k-points, bands at 1 k-point): 2.6 min on 16 vCPUs (Intel Xeon).", "Our DFT code, r²SCAN single point with independent-particle optics (16 atoms, 192 k-points, 161 bands, k·p interpolation between the k-points): 4.5 min on 4 vCPUs (Intel Xeon).", "Our DFT code, r²SCAN single point with independent-particle optics (16 atoms, 192 k-points, 1 k-point for the optics, 51 empty bands): 80 s on 4 vCPUs (Intel Xeon).", "Together these used 65 vCPU-minutes."]}}